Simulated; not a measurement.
{"formula": "Ga3AlAs4", "space_group": "P-43m", "property": "point defect", "of": {"defect": "interstitial Ga"}, "method": {"name": "r²SCAN supercell at one k-point, searched from several starting structures in PBEsol, corrected for its size, and set against HSE06's band edges, with the energies of the states that are stable or nearly so from a larger supercell of 96 atoms", "program": "VASP 6.6.1, with our DFT code for the band edges and the permittivity, and pydefect 0.10.1 for the correction", "known_error": "This sort of defect wasn't checked systematically, but donors' levels deeper than 0.1 eV were 0.4 eV from measured ones on average, and anion vacancies' 0.6 eV; formation energies were 0.5 eV off for Schottky and Frenkel pairs, nearly all in halides, and a like calculation of neutral oxygen vacancies was 0.8 eV off; those tests had no larger supercell."}, "notes": ["The remaining notes are on the crystal's structure and ground state.", "The gap in r²SCAN is typically 20 to 30% too narrow, by our tests."], "caution": "Some of these results are doubtful; see the notes after them.", "values": {"host_band_gap_eV": 1.66, "stable_charges": [3, 1], "further_charges_may_be_stable": true, "transition_levels": [{"charges": "+3/+1", "above_valence_band_eV": 0.25, "below_conduction_band_eV": 1.41}], "formation_energy_with_fermi_level_at_valence_band_top_eV": {"+3": 1.31, "+2": 1.79, "+1": 1.82}, "formation_energy_with_fermi_level_in_mid_gap_eV": 2.65, "growth_for_these_energies": {"favours_the_defect": "most", "chemical_potentials_from_elements_at_0_K_eV": {"Ga": 0.0}, "in_equilibrium_with": ["elemental Ga"]}, "opposite_growth": {"chemical_potentials_from_elements_at_0_K_eV": {"Ga": -0.91}, "in_equilibrium_with": ["elemental As", "solid AlAs from the Materials Project"], "adds_to_formation_energy_eV": 0.91}}, "structure": {"cell": {"a": 5.671}, "sites": [["Ga", "3c", 0, 0.5, 0.5], ["Al", "1a", 0, 0, 0], ["As", "4e", 0.2498, 0.2498, 0.2498]], "relaxed_in": "r²SCAN", "starting_structure": "an ordered model of a disordered alloy, made by putting other elements into a structure from the Materials Project or the Crystallography Open Database and relaxing it with the learned potential PET-OMat"}, "ground_state": {"method": "r²SCAN", "program": "our DFT code", "energy_above_hull_meV_per_atom": 3, "magnetic_order": "none"}, "notes_on_the_results": {"notes": ["Charges from +3 to +1 were calculated, in a supercell of 48 atoms whose images lie 9.8 Å apart. There, at one mean-value k-point, away from Γ, VASP relaxed 20 defect structures with PBEsol, and then, with r²SCAN, the best at each charge that the defect held. A relaxation stops, often at its first step in the second functional, once it is predicted to gain under 4 meV more in the first or 8 meV in the second, and that gain is counted. One that runs out of steps may have up to 50 meV left. The size correction (after Kumagai and Oba) uses a static permittivity of 12.6.", "Aligned by the mean electrostatic potential, HSE06's valence-band top lies 0.18 eV below r²SCAN's, and its conduction-band bottom 0.20 eV above r²SCAN's, whose gap is 1.28 eV with the supercell's settings. Unless it is said below, a deep level stays put while those edges move, so its depth changes by that edge's shift.", "With r²SCAN, VASP also relaxed the states that are stable or nearly so in a larger supercell, of 96 atoms whose images lie 13.9 Å apart, and corrected them likewise. That changed their energies by −0.05 eV at +3, −0.04 eV at +2 and −0.06 eV at +1. The results include those changes, while the structures, the relaxation that follows a capture and any other state's energy are the first cell's. Counting from the valence-band top, the first cell alone gave (+3/+1) at 0.26 eV; (+1/0) shallow, under 0.01 eV from the conduction-band bottom by a hydrogen-like model. Not all of that is settled.", "The level (+3/+1) takes more than one electron at once (negative U), and there the charge +2 lies 0.23 eV higher.", "At a charge of +3, it has 4 As at 2.42 to 2.54 Å, and one Al atom has moved 2.8 Å away from it. At a charge of +1, it has 1 Al at 2.62 Å, 3 Ga at 2.64 Å and 6 As at 2.80 to 2.95 Å.", "These energies put the crystal 3 meV per atom above its competing phases of other formulas, which is within the functional's error, so it is taken as level with them, which narrows the chemical potentials' range or fixes them.", "At a charge of +3 the defect can capture an electron from the conduction-band bottom, which frees 1.18 eV. Its luminescence isn't settled, since the runs of the two charges have the added atom or a neighbour in quite different places, which may be other forms, or only other sites of the same kind, so these numbers are only for information. The atoms then move, and give 0.14 eV to phonons, so the emission peaks at 1.04 eV. Of that relaxation, 0.08 eV is the correction for the cell's size, mostly for the ions' polarisation beyond it. The motion and its forces are only those within the cell. They relax too little within the cell for the phonons' energy to be told from noise, but by a classical estimate the band is 0.20 eV wide at half its height at 300 K. As it came, that energy is 20 meV, for a Huang–Rhys factor of 7.1, which is only for information. The two states' parabolas cross 1.9 eV up, which is the classical barrier to capture without light. Any error in HSE06's gap passes into these energies. This capture is at the level (+3/+2), 0.48 eV above the valence-band top and 1.18 eV below the conduction-band bottom. That isn't among the levels above, since the state at a charge of +2 misses being stable by 0.23 eV where it comes nearest. In that state, with one unpaired electron and 32% of the atoms' spin on one Ga, it has 4 As at 2.54 Å, 2 Al at 2.92 Å and 4 Ga at 2.93 to 2.96 Å.", "No run was made at a negative charge, since the search stops where PBEsol shows no level of the defect's own for more electrons, so such a state isn't ruled out. That near the valence-band top, and at so high a charge, (+3/+1) may not lie in the gap at all, given the error of the correction for the cell's size. At charges of +3 and +1, six of the structures began with this Ga exchanged with a nearby Al. Low-lying results were relaxed at neighbouring charges too. The promising ones were relaxed with r²SCAN too, and were to count only where they lay over 0.05 eV below the best other structure. In VASP's runs with r²SCAN, in the first supercell, those led to a lower structure than the rest of the search did, by 0.48 eV at +3. At +3 this Ga has taken the place of one Al, and lies 0.14 Å from that site. So the defect is there really Ga on Al's site, with an interstitial Al 2.96 Å away. At +3 that Al has 4 As at 2.49 Å, 5 Ga at 2.94 to 2.97 Å and 1 Al at 2.97 Å. No barrier between the forms was calculated, so a higher one may persist, with other levels. Not every stable charge has that form, and a level between two forms holds only in equilibrium, since the atoms have to change places. At +2 a structure with this Ga on Al's site and one with it as an ordinary interstitial are about equally low, so which of them the defect takes is uncertain. The distortions that might trap a carrier at +3 were sought only on the Ga and the atoms nearest it, which needn't include the displaced Al. Once this Ga has the site of one Al, and that atom lies about 4.4 Å away or more, the two are taken as separate defects, and aren't counted here. Those may together cost less.", "Where this defect's charge is +3, an atom has left its site, or a carrier lies some way off, so the defect has no clear centre. The size correction's point charge is then put at whichever of several places, among the defect's parts, makes the correction largest. One point charge describes so extended a defect only roughly, so that energy and its levels are less sure.", "No charge more negative than +1 was calculated. The defect may rearrange again to take more carriers, so which of those are stable isn't known.", "These numbers aren't settled, and are only for information. With the Fermi level at the valence-band top, the formation energy came out at 3.47 eV at a charge of 0. Counted from the valence-band top, the runs put the level (+1/0) at 1.65 eV.", "The size correction reaches 1.6 eV in the first supercell, so the energy at a charge of +3 is less sure. Each charge's spin was chosen in PBEsol, at a k-point that splits degenerate levels, so a higher one may be the true one. Only its likeliest places were calculated, so a lower one may have been missed. Only the nearest neighbours are listed, so longer bonds may be left out."]}, "run_times": {"this_property": ["Our DFT code, r²SCAN single point (8 atoms, 54 k-points): 5 s on 4 vCPUs (AMD EPYC).", "Our DFT code, HSE06 single point with band energies (8 atoms, 5×5×5 k-mesh, bands at 1 k-point): 34 s on 16 vCPUs (AMD EPYC).", "Our DFT code, r²SCAN single point with band energies (8 atoms, 5×5×5 k-mesh, bands at 4 k-points): 5 s on 4 vCPUs (AMD EPYC).", "Our DFT code, r²SCAN DFPT Γ-point phonons, permittivity and Born charges with their ground state (8 atoms, 128 k-points, 432-point k-mesh for the density and further k-points of its own for the field's response): 35 s on 16 vCPUs (AMD EPYC).", "pydefect, finite-size charge corrections, 30 runs: 1 to 4 s each on 4 vCPUs, summing to 71 s.", "Its runs, timed or not, include those on the perfect crystal, and any on an element, but not those behind its hull of competing phases."]}}